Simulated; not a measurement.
{"material": "amorphous Si₀.₉Hf₀.₁O₁.₄₅N₀.₃₆ on 4H-SiC", "family": "amorphous insulators on GaN and silicon carbide", "design": {"channel": "4H-SiC", "host": "Si", "guest": "Hf", "share": 0.1, "nitrogen": 0.2}, "what": "band alignment of amorphous Si₀.₉Hf₀.₁O₁.₄₅N₀.₃₆ on 4H-SiC(0001)", "method": "The line-up is the mean of 10 stacks in r²SCAN, and the insulator's edges are the median of 6 vibrating cells in dielectric-dependent PBE0. All were quenched with the learned potential PET-MAD. The channel's edges are HSE06's, with spin–orbit coupling. The code is our DFT code, but for the channel's lattice and spin–orbit shift and the permittivity, which are VASP's. The interfaces are abrupt, with no interlayer. A stack has a gap if r²SCAN gives it over 0.3 eV at its one k-point. The others are averaged in, and the barriers are unsound if they are the majority. The optical permittivity is from r²SCAN in VASP.", "check_against_measurements": {"summary": "Barriers for holes were compared with 18 photoemission values from three groups, mostly of simple oxides on GaN. A change of insulator within one group's values was 0.63 eV off, against 1.03 eV for predicting no change, but among the metal oxides alone it was hardly better than predicting no change. Barriers for electrons failed the same check (1.6 eV off, no better than no change), and oxynitrides, the interface's own dipole and the other properties are unchecked.", "properties": {"barrier for holes": {"bar": "missed, with an error in a change of 0.63 eV, where 0.5 was allowed and predicting no change gives 1.03", "least_change_taken_as_resolved": "0.65 eV"}}, "failed": {"barrier for electrons": "an error in a change of 1.63 eV, against a bar of 0.50 and 1.60 for predicting no change"}}, "known_limit": "Against 12 measured cases on GaN and SiC, ten of this method's conduction edges were within about 0.8 eV, as often high as low. MgO's was about 3 eV too low, and that of an oxide of Al and Ti 1.5 eV too high. So a change in the barrier for electrons between insulators was no better than predicting none.", "caveats": ["By our own rule, a cell is partly crystallised if its cations' strongest Bragg peak is over half a perfect crystal's. Glassy ones have 0.15 to 0.4 of it, and some lie between.", "The hybrid's gaps of these glasses can miss those of real films by about 2 eV either way. Silica's is 9.9 eV against a measured 8.9 (Afanas'ev and Stesmans, 2000), and MgO's barriers on GaN are 2.3 eV for holes and 0.1 for electrons, against a measured 1.2 and 2.8 (Supardan and colleagues, 2019)."], "against_photoemission": "This very pair wasn't compared. In the check's SiO₂ on 4H-SiC, the insulator's conduction edge over the channel's valence edge is 0.13 eV above one group's measured value, and the barrier for holes is 0.88 eV above one group's measured value. Nitrogen moves the valence edge, and this design may miss by another amount.", "percent_of_stacks_with_a_gap": 70.0, "channel_gap_ev": 3.137, "values": {"electron_barrier_ev": 2.881, "hole_barrier_ev": 1.568, "insulator_gap_ev": 7.585, "density_g_cm3": 2.95, "optical_permittivity": 2.55}, "standard_errors_of_sampling": {"electron_barrier_ev": 0.274, "hole_barrier_ev": 0.244, "insulator_gap_ev": 0.222, "density_g_cm3": 0.039, "optical_permittivity": 0.027}, "partly_crystallised_but_counted_with_the_rest": {"stacks": "0 of 10", "cells_of_the_glass": "0 of 6"}, "definitions": "The barrier for holes is the channel's valence edge less the insulator's, and that for electrons is the insulator's conduction edge less the channel's. By our own rule, the glass's valence edge passes over one filled level for every 20 anions, which in oxides usually puts it 0.2 to 0.7 eV under the highest, and with nitrogen can put it further. Its conduction edge passes over up to as many empty levels that are spread over fewer than ten atoms.", "run_times": ["r²SCAN and HSE06 on the channel's crystal in our DFT code (8 atoms): 8 s on 16 vCPUs (Intel Xeon).", "melt, quench and vibrations of the glass with PET-MAD, 6 runs (113 atoms): 2,670 to 3,103 s each on 4 vCPUs (AMD EPYC).", "r²SCAN relaxation of the glass in our DFT code, 6 runs (113 atoms): 217 to 506 s each on 16 vCPUs (Intel Xeon).", "levels of the glass in our DFT code, once with HSE06 and twice with dielectric-dependent PBE0, 6 runs (113 atoms): 261 to 676 s each on 16 vCPUs (Intel Xeon).", "melt and quench of the insulator on the channel with PET-MAD, 10 runs (289 atoms): 1,515 to 3,102 s each on 16 vCPUs (AMD EPYC).", "r²SCAN relaxation of the stack in our DFT code, 10 runs (385 atoms): 220 to 1,001 s each on 16 vCPUs (Intel Xeon)."]}